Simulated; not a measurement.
{"material": "amorphous SiO₂/largely crystalline HfO₂ with an oxide layer of 75% Sc and 25% V", "family": "dipole layers between amorphous silica and largely crystalline hafnia", "design": {"dopant": "V", "codopant": "Sc", "share": 75}, "added_cations_1e14_per_cm2": {"Sc": 5.44, "V": 1.81}, "method": "Learned potentials made this structure. NEP89 quenched the two films, and PET-MAD relaxed them, and then, with every mass set to 25 u, melted the middle of the stack at 5000 K, held it at 3200 K for 4.5 ps, cooled it to 1400 K in 9 ps and then to 100 K, and relaxed it. r²SCAN at 500 eV (PAW, Γ point, dipole correction) then relaxed it for up to 12 steps, towards 0.12 eV/Å. Atoms tagged 0 stayed where the potentials put them, and those tagged 2 moved as one body. The undoped stacks' and crystalline oxides' values were calculated beforehand in the DFT code, with the same PAW files. A threshold shift is the vacuum step of a blank, which is the same stack with a layer of HfO₂, less this stack's.", "check_against_measurements": "This method missed its check: for six elements, differences between mean shifts were 0.32 V off, where 0.25 was allowed and predicting no change gives 0.44. That supports a large change's direction, and not its size. The other quantities are unchecked. Measured with Sc alone, in other stacks: −0.05 V for a whole film of its oxide, with fixed charge taken out (Adachi et al., ECS Transactions 11(4), 157, 2007). No measured shift was compared for V.", "limits": "There is no silicon channel, gate metal or fixed charge, and the layer was put at the interface by hand. The potentials have no explicit long-range electrostatics. PET-MAD's energies favour large dipoles more than r²SCAN's do, so it probably exaggerates differences between layers. The slab's free faces can set its gap. The melt's height is fixed by an assumed volume for each oxide, which the added thickness mostly repeats.", "note": "This is one small glass. Its step scatters from glass to glass by 0.6 to 1.2 V, depending on the layer, so only the mean of many is a prediction. A state's shares are as the DFT code divides it among the atoms, and another division would give other shares.", "zero_of_the_shifts": "The blank only adds HfO₂ to HfO₂, which should shift nothing, yet its vacuum step lies 0.26 ± 0.05 V from that of the stack with no layer, for an unknown cause. So the zero of these shifts is unsure by about that much, and those from the blank were mostly more negative than the measured ones. This layer's mean shift is negative from the blank and positive from the stack with no layer, so the calculation doesn't show which way it moves a threshold.", "threshold_shift_of_all_cells_V": {"mean": -0.195, "standard_error": 0.083, "cells": 126, "mean_from_the_stack_with_no_layer": 0.074}, "left_out_of_the_mean_because": "the gap was under 0.2 eV", "r2SCAN": {"vacuum_step_hafnia_less_silica_eV": -3.138, "slab_gap_eV": 0.018, "highest_filled_state_shares": {"O": 0.96, "Si": 0.04, "Hf": 0.0, "Sc": 0.0, "V": 0.0}, "lowest_empty_state_shares": {"O": 0.23, "Si": 0.0, "Hf": 0.02, "Sc": 0.02, "V": 0.73}, "threshold_shift_V": 1.579, "largest_force_left_eV_per_angstrom": 0.112, "dopants": {"Sc": {"effective_coordination_number": 5.03, "oxygen_bond_angstrom": 2.071, "share_of_its_oxygens_on_Si": 0.43, "share_of_its_oxygens_on_Hf": 0.71}, "V": {"effective_coordination_number": 4.0, "oxygen_bond_angstrom": 1.77, "share_of_its_oxygens_on_Si": 0.12, "share_of_its_oxygens_on_Hf": 0.62}}, "Si_O_Si_bridges": 41, "oxygens_on_one_Si": 14, "O_O_bonds": 0}, "structure_from_the_learned_potentials": {"cell_angstrom": [10.5, 10.5, 29.0], "elements": "O O Si O O O O Si Si O O Si O O O Si O O Si Si Si O O Si O O O Si O O Si Si O O O O O Si Si O O O Si Si O O Si O O Si O O O O O O O O O Si O Si Si O O O O Si Si O O Si O Hf O Hf O Hf Hf O O Hf Hf O O O O Hf O O O O O O O Hf O Hf O Hf O Hf O O Hf O O Hf O O O Hf O Hf O O O O O Hf O O O Hf O O O O Hf Hf O Hf Hf Hf O O O Hf O O O O O Hf O O O O O Sc O Sc O O O O Sc Sc O Sc O Sc V O V O", "tags": "0111010001010011100100100000110011000100101011101110101000011010111101111122111211212222112221121111121221112222222211111211121212211212222112221111111111111111111111", "positions_angstrom": [[2.293, 9.936, 7.226], [7.339, 1.108, 10.528], [4.22, 6.44, 11.461], [3.983, 7.989, 11.946], [10.026, 10.475, 7.431], [7.249, 6.249, 13.058], [7.614, 9.796, 6.122], [3.198, 8.731, 6.631], [0.568, 2.601, 8.699], [4.364, 2.826, 13.334], [9.346, 1.275, 5.334], [4.99, 9.388, 11.98], [1.461, 1.271, 8.706], [9.196, 4.045, 5.465], [0.756, 4.841, 14.895], [6.957, 5.593, 11.625], [4.301, 5.315, 12.708], [6.15, 9.936, 8.278], [1.002, 10.329, 8.125], [10.008, 0.616, 13.161], [3.392, 6.002, 7.507], [3.493, 7.612, 7.784], [1.802, 4.55, 12.679], [0.441, 7.893, 5.831], [5.853, 1.203, 6.316], [0.282, 7.858, 7.472], [1.754, 5.787, 7.574], [6.083, 5.442, 6.773], [8.329, 5.696, 10.756], [5.14, 10.302, 10.628], [0.398, 6.431, 8.283], [9.341, 2.633, 6.254], [3.006, 5.902, 10.534], [3.932, 3.461, 10.795], [2.081, 8.043, 5.559], [0.166, 2.857, 7.157], [4.703, 9.292, 6.15], [3.007, 4.393, 9.813], [6.062, 10.117, 6.661], [10.09, 9.16, 5.25], [8.691, 4.933, 17.77], [6.029, 2.026, 8.777], [0.921, 5.643, 13.435], [9.2, 10.286, 6.026], [1.03, 9.362, 9.532], [1.579, 3.705, 9.422], [10.418, 9.446, 10.72], [9.614, 5.577, 7.687], [9.435, 0.014, 10.079], [4.804, 3.823, 12.119], [9.704, 2.527, 9.636], [6.267, 6.156, 8.216], [10.201, 6.133, 12.531], [4.55, 5.86, 6.306], [4.06, 10.097, 13.133], [10.116, 6.56, 5.319], [7.469, 5.895, 6.0], [5.995, 3.833, 6.777], [8.076, 2.392, 7.234], [6.154, 0.552, 9.53], [6.367, 8.978, 12.673], [9.087, 5.544, 6.111], [8.92, 1.446, 10.569], [3.85, 4.76, 8.477], [9.541, 8.122, 11.012], [1.705, 6.991, 14.106], [5.722, 6.373, 10.868], [9.69, 6.516, 11.038], [6.465, 2.39, 7.259], [9.368, 1.694, 12.131], [0.307, 6.292, 9.872], [8.522, 6.245, 16.757], [9.948, 7.202, 19.844], [8.238, 0.776, 19.654], [4.774, 0.599, 21.741], [8.266, 1.861, 23.32], [1.289, 2.234, 17.802], [1.246, 6.168, 19.65], [3.006, 3.466, 18.388], [6.512, 3.012, 23.749], [4.482, 4.84, 18.038], [6.543, 8.701, 18.435], [10.012, 4.447, 22.217], [10.069, 4.672, 20.028], [4.774, 5.849, 21.735], [10.019, 0.571, 23.694], [1.263, 0.604, 21.736], [4.768, 7.109, 23.317], [3.285, 5.173, 15.742], [2.776, 10.154, 15.351], [10.022, 8.262, 23.747], [8.27, 8.577, 21.933], [4.771, 8.576, 21.928], [7.935, 1.472, 16.504], [5.55, 1.12, 15.748], [4.767, 1.861, 23.32], [6.67, 1.739, 18.825], [4.891, 6.005, 19.63], [0.471, 1.198, 14.31], [1.455, 6.31, 16.198], [1.537, 10.117, 17.947], [1.264, 1.862, 23.318], [1.165, 7.501, 18.054], [1.263, 3.328, 21.927], [1.266, 7.112, 23.313], [3.005, 9.987, 20.026], [1.347, 4.894, 17.942], [5.136, 5.844, 16.27], [6.523, 0.571, 23.691], [4.766, 3.323, 21.925], [3.016, 5.819, 23.679], [10.019, 9.699, 22.22], [8.262, 5.855, 21.736], [3.015, 4.442, 22.214], [8.264, 3.328, 21.929], [1.258, 5.852, 21.733], [4.483, 2.099, 17.893], [2.954, 4.684, 20.07], [6.44, 10.018, 20.107], [1.374, 0.82, 16.062], [3.134, 7.216, 19.615], [3.016, 8.259, 23.745], [2.959, 2.018, 19.832], [4.698, 0.78, 19.548], [8.181, 7.35, 17.964], [6.517, 5.819, 23.693], [10.139, 9.98, 20.028], [6.516, 8.261, 23.75], [3.02, 8.638, 18.172], [6.522, 9.694, 22.222], [8.274, 0.604, 21.738], [1.264, 0.834, 19.578], [8.238, 5.998, 19.677], [6.515, 4.446, 22.219], [5.189, 7.212, 17.782], [10.014, 3.013, 23.747], [3.016, 0.57, 23.687], [8.268, 7.109, 23.321], [3.015, 3.011, 23.745], [6.564, 7.32, 19.906], [9.848, 1.961, 19.423], [1.269, 8.579, 21.923], [10.013, 5.82, 23.689], [3.02, 9.695, 22.22], [6.566, 4.78, 20.07], [6.044, 3.693, 16.356], [8.733, 0.007, 14.072], [10.026, 10.093, 16.389], [4.988, 7.341, 14.831], [4.052, 1.095, 14.441], [7.332, 9.146, 15.921], [6.84, 7.768, 14.145], [7.198, 6.18, 15.848], [4.784, 9.787, 18.132], [9.911, 6.752, 16.157], [8.235, 9.856, 18.28], [3.273, 8.365, 14.358], [2.753, 3.912, 14.279], [0.31, 10.005, 12.24], [10.181, 3.599, 18.333], [6.39, 4.035, 11.82], [10.004, 8.698, 18.397], [8.435, 10.44, 15.806], [2.892, 7.775, 16.338], [6.133, 2.151, 16.936], [2.678, 2.26, 15.425]]}, "structure_after_r2SCAN": {"cell_angstrom": [10.5, 10.5, 29.0], "elements": "O O Si O O O O Si Si O O Si O O O Si O O Si Si Si O O Si O O O Si O O Si Si O O O O O Si Si O O O Si Si O O Si O O Si O O O O O O O O O Si O Si Si O O O O Si Si O O Si O Hf O Hf O Hf Hf O O Hf Hf O O O O Hf O O O O O O O Hf O Hf O Hf O Hf O O Hf O O Hf O O O Hf O Hf O O O O O Hf O O O Hf O O O O Hf Hf O Hf Hf Hf O O O Hf O O O O O Hf O O O O O Sc O Sc O O O O Sc Sc O Sc O Sc V O V O", "tags": "0111010001010011100100100000110011000100101011101110101000011010111101111122111211212222112221121111121221112222222211111211121212211212222112221111111111111111111111", "positions_angstrom": [[2.293, 9.936, 7.226], [7.32, 1.066, 10.512], [4.24, 6.481, 11.378], [3.996, 8.04, 11.851], [10.026, 10.475, 7.431], [7.319, 6.363, 12.863], [7.614, 9.796, 6.122], [3.198, 8.731, 6.631], [0.568, 2.601, 8.699], [4.561, 2.856, 13.184], [9.346, 1.275, 5.334], [5.006, 9.445, 11.823], [1.461, 1.271, 8.706], [9.196, 4.045, 5.465], [0.922, 4.886, 14.752], [6.996, 5.697, 11.439], [4.378, 5.324, 12.605], [6.15, 9.936, 8.278], [1.002, 10.329, 8.125], [10.04, 0.673, 13.066], [3.392, 6.002, 7.507], [3.493, 7.612, 7.784], [1.847, 4.531, 12.494], [0.441, 7.893, 5.831], [5.853, 1.203, 6.316], [0.282, 7.858, 7.472], [1.754, 5.787, 7.574], [6.083, 5.442, 6.773], [8.36, 5.789, 10.576], [5.025, 10.395, 10.515], [0.398, 6.431, 8.283], [9.341, 2.633, 6.254], [3.007, 5.928, 10.5], [3.966, 3.475, 10.722], [2.081, 8.043, 5.559], [0.166, 2.857, 7.157], [4.703, 9.292, 6.15], [2.989, 4.405, 9.796], [6.062, 10.117, 6.661], [10.09, 9.16, 5.25], [8.877, 5.248, 17.464], [6.029, 2.026, 8.777], [0.991, 5.631, 13.263], [9.2, 10.286, 6.026], [1.047, 9.362, 9.516], [1.566, 3.709, 9.429], [10.443, 9.473, 10.696], [9.614, 5.577, 7.687], [9.437, 0.017, 10.053], [4.931, 3.85, 11.963], [9.688, 2.529, 9.605], [6.267, 6.156, 8.216], [10.188, 6.073, 12.463], [4.55, 5.86, 6.306], [4.147, 10.142, 13.028], [10.116, 6.56, 5.319], [7.469, 5.895, 6.0], [5.995, 3.833, 6.777], [8.076, 2.392, 7.234], [6.137, 0.564, 9.491], [6.442, 9.071, 12.381], [9.087, 5.544, 6.111], [8.892, 1.446, 10.519], [3.85, 4.76, 8.477], [9.582, 8.159, 11.064], [1.847, 6.996, 13.83], [5.72, 6.464, 10.759], [9.71, 6.557, 10.991], [6.465, 2.39, 7.259], [9.329, 1.726, 12.072], [0.359, 6.342, 9.87], [8.722, 6.537, 16.423], [10.165, 7.558, 19.562], [8.412, 1.125, 19.313], [4.981, 0.988, 21.397], [8.473, 2.25, 22.976], [1.472, 2.524, 17.503], [1.452, 6.504, 19.313], [3.233, 3.795, 18.04], [6.719, 3.401, 23.405], [4.753, 5.134, 17.784], [6.728, 9.036, 17.982], [10.219, 4.836, 21.874], [10.279, 5.018, 19.701], [4.98, 6.238, 21.392], [10.226, 0.96, 23.35], [1.47, 0.994, 21.393], [4.975, 7.498, 22.973], [3.452, 5.228, 15.574], [2.906, 10.25, 15.268], [10.229, 8.651, 23.403], [8.476, 8.966, 21.59], [4.978, 8.965, 21.585], [8.169, 1.76, 16.186], [5.792, 1.322, 15.506], [4.974, 2.25, 22.976], [6.869, 2.106, 18.497], [5.122, 6.383, 19.284], [0.512, 1.341, 14.152], [1.604, 6.461, 15.918], [1.681, 10.387, 17.713], [1.471, 2.251, 22.975], [1.309, 7.794, 17.687], [1.47, 3.718, 21.583], [1.472, 7.501, 22.97], [3.208, 10.354, 19.708], [1.53, 5.18, 17.656], [5.3, 6.067, 15.956], [6.73, 0.96, 23.348], [4.973, 3.712, 21.581], [3.222, 6.208, 23.335], [10.226, 10.088, 21.877], [8.469, 6.244, 21.393], [3.222, 4.831, 21.871], [8.47, 3.717, 21.585], [1.465, 6.241, 21.39], [4.667, 2.411, 17.555], [3.144, 5.048, 19.738], [6.642, 10.376, 19.751], [1.504, 1.012, 15.832], [3.329, 7.575, 19.223], [3.223, 8.648, 23.401], [3.159, 2.382, 19.511], [4.887, 1.113, 19.188], [8.468, 7.685, 17.612], [6.724, 6.208, 23.349], [10.311, 10.348, 19.719], [6.723, 8.65, 23.407], [3.196, 8.943, 17.741], [6.729, 10.084, 21.879], [8.481, 0.993, 21.394], [1.467, 1.196, 19.264], [8.459, 6.368, 19.331], [6.722, 4.835, 21.876], [5.405, 7.509, 17.43], [10.221, 3.402, 23.403], [3.223, 0.959, 23.344], [8.475, 7.498, 22.977], [3.222, 3.4, 23.401], [6.802, 7.679, 19.516], [10.026, 2.313, 19.113], [1.475, 8.968, 21.579], [10.22, 6.21, 23.345], [3.226, 10.084, 21.876], [6.786, 5.15, 19.755], [6.24, 4.007, 15.978], [8.821, -0.023, 13.973], [10.199, 10.24, 16.182], [5.137, 7.508, 14.497], [4.237, 1.174, 14.322], [7.306, 9.373, 15.837], [7.016, 7.959, 13.875], [7.363, 6.479, 15.58], [4.941, 10.093, 17.796], [10.091, 6.946, 15.731], [8.432, 10.221, 17.918], [3.382, 8.463, 14.092], [2.95, 4.018, 14.044], [0.382, 10.081, 12.174], [10.367, 3.917, 17.998], [6.484, 4.124, 11.611], [10.222, 9.054, 18.093], [8.544, 10.612, 15.725], [3.129, 7.826, 16.051], [6.38, 2.474, 16.612], [2.834, 2.362, 15.16]]}, "run_times": ["melt and quench of 2 cells with the learned potential PET-MAD, 64 runs (166 atoms): 2,687 to 6,491 s each on 4 vCPUs (AMD EPYC, Intel Xeon).", "r²SCAN relaxation, 128 runs (166 atoms): 112 to 1,077 s each on 16 vCPUs (AMD EPYC, Intel Xeon).", "HSE06 single point, 4 runs (166 atoms): 555 to 1,062 s each on 16 vCPUs (AMD EPYC, Intel Xeon)."]}